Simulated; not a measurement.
{"formula": "CaPdTe", "space_group": "P6_3/mmc", "property": "Seebeck coefficient against doping and temperature", "of": {"carriers": "holes"}, "method": {"name": "Boltzmann equation at a constant relaxation time, on HSE06's bands with spin–orbit coupling, as our own script fitted them to its levels and r²SCAN's", "program": "The DFT code and BoltzTraP2 26.3.1", "known_error": "In our tests on five undoped semimetals at 300 K, it had the wrong sign in two, and missed the measured coefficients by 8 to 79 μV/K, while it gave another, Fe₂VAl, a false gap of about 1 eV. In later tests with the DFT code on ScAs and WSi₂, whose bands overlap by over 1 eV, it had the right signs, and missed their small coefficients by up to 7 μV/K. In our tests on 16 doped crystals with gaps under 1 eV in r²SCAN, it missed 66 measured coefficients by 20 μV/K in the median, and nine in ten by under 70."}, "notes": ["BoltzTraP2 interpolated the bands from 68 k-points that symmetry leaves distinct, and misses further points near the edges by about 7 meV.", "Each mass is that of one parabolic band with as many holes and the same conductivity or Seebeck coefficient. Those are of the holes alone, and count the undoped crystal's own among them.", "The values without an axis are for grains of all orientations side by side.", "While one sign of carrier conducts, the coefficient depends on how the relaxation time changes with energy, and not on its length. The second set of values has scattering in proportion to the density of states, which in doped crystals missed measurements by more, nearly always falling short, and sometimes had the wrong sign.", "Doping only moves the Fermi level in the static crystal's bands, which is crude at 10²¹ per cm³. Phonon drag and polarons are left out, and whether the crystal can be so doped or so heated isn't calculated."], "caution": "Some of these results are doubtful; see the notes after them.", "values": {"net_doping_per_cm3": [1e+18, 1e+19, 1e+20, 1e+21], "seebeck_coefficient_microvolt_per_K": {"300 K": [231, 93, 49, null], "600 K": [126, 178, 92, null], "900 K": [81, 187, 129, null]}, "seebeck_coefficient_with_scattering_by_density_of_states_microvolt_per_K": {"300 K": [150, 33, 17, null], "600 K": [25, 80, 29, null], "900 K": [16, 69, 44, null]}, "seebeck_coefficient_by_axis_microvolt_per_K": {"a": {"300 K": [231, 92, 49, null], "600 K": [128, 177, 92, null], "900 K": [94, 190, 130, null]}, "c": {"300 K": [220, 111, 50, null], "600 K": [109, 200, 94, null], "900 K": [-62, 149, 127, null]}}, "conductivity_over_relaxation_time_1e18_per_ohm_m_s": {"300 K": [0.27, 2.0, 12, null], "600 K": [0.41, 1.7, 12, null], "900 K": [1.2, 1.9, 12, null]}, "conductivity_over_relaxation_time_by_axis_1e18_per_ohm_m_s": {"a": {"300 K": [0.39, 2.8, 17, null], "600 K": [0.58, 2.4, 17, null], "900 K": [1.7, 2.6, 16, null]}, "c": {"300 K": [0.045, 0.33, 2.9, null], "600 K": [0.075, 0.32, 2.8, null], "900 K": [0.29, 0.4, 2.7, null]}}, "undoped_seebeck_coefficient_microvolt_per_K": {"300 K": -34, "600 K": 2, "900 K": 58}, "undoped_seebeck_coefficient_with_scattering_by_density_of_states_microvolt_per_K": {"300 K": -93, "600 K": -50, "900 K": 6}, "undoped_seebeck_coefficient_by_axis_microvolt_per_K": {"a": {"300 K": -35, "600 K": 5, "900 K": 72}, "c": {"300 K": -4, "600 K": -42, "900 K": -98}}, "undoped_conductivity_over_relaxation_time_1e18_per_ohm_m_s": {"300 K": 0.036, "600 K": 0.37, "900 K": 1.2}, "undoped_conductivity_over_relaxation_time_by_axis_1e18_per_ohm_m_s": {"a": {"300 K": 0.051, "600 K": 0.52, "900 K": 1.6}, "c": {"300 K": 0.0058, "600 K": 0.069, "900 K": 0.29}}, "undoped_carriers_of_each_sign_per_cm3": {"300 K": 5.4e+16, "600 K": 9e+17, "900 K": 4.7e+18}, "fermi_level_below_the_valence_band_top_eV": {"300 K": [0.01, 0.1, 0.32, null], "600 K": [-0.05, 0.07, 0.3, null], "900 K": [-0.04, 0.03, 0.28, null]}, "conductivity_mass_in_electron_masses": {"300 K": [0.1, 0.14, 0.23, null], "600 K": [0.14, 0.17, 0.23, null], "900 K": [0.18, 0.19, 0.24, null]}, "seebeck_mass_in_electron_masses": {"300 K": [0.13, 0.15, 0.36, null], "600 K": [0.17, 0.19, 0.35, null], "900 K": [0.23, 0.25, 0.36, null]}, "highest_power_factor_over_relaxation_time_1e10_W_per_m_K2_s": {"300 K": 3.0, "600 K": 11, "900 K": 22}, "doping_at_that_power_factor_per_cm3": {"300 K": 1e+20, "600 K": 2e+20, "900 K": 2e+20}, "seebeck_coefficient_at_that_power_factor_microvolt_per_K": {"300 K": 45, "600 K": 74, "900 K": 96}, "with_a_coefficient_of_at_least_100_microvolt_per_K": {"highest_power_factor_over_relaxation_time_1e10_W_per_m_K2_s": {"300 K": 1.8, "600 K": 9.8, "900 K": 22}, "doping_at_that_power_factor_per_cm3": {"300 K": 4e+18, "600 K": 8e+19, "900 K": 2e+20}, "seebeck_coefficient_at_that_power_factor_microvolt_per_K": {"300 K": 139, "600 K": 101, "900 K": 101}}, "gap_of_these_bands_eV": 0.14}, "structure": {"cell": {"a": 4.58, "c": 7.959}, "sites": [["Ca", "2a", 0, 0, 0], ["Pd", "2c", "1/3", "2/3", 0.25], ["Te", "2d", "1/3", "2/3", 0.75]], "relaxed_in": "r²SCAN", "starting_structure": "a calculated one, made by putting other elements into a structure from the Materials Project or the Crystallography Open Database and relaxing it with the learned potential PET-OMat"}, "ground_state": {"method": "r²SCAN", "program": "dft", "energy_above_hull_meV_per_atom": 79, "magnetic_order": "none"}, "notes_on_the_results": {"notes": ["The bands are r²SCAN's, corrected by a fit to HSE06's own levels at 62 k-points. Near the edges the fit misses a point that is left out of it by about 26 meV, on average.", "The bands have a gap of 0.14 eV, against a gap of 0.02 eV in r²SCAN with spin–orbit coupling. A narrow gap or an overlap can change much with the method, and these results with it.", "Within 0.3 eV of their top, the valence bands have maxima at Γ (one valley) and at a point near k = (0, 0, 0.02) (2 valleys, 0.19 eV lower). Here k is in the reciprocal axes of the conventional cell. Valleys with a barrier of under 15 meV between them count as one.", "If the real crystal has a gap, even HSE06 may leave it too narrow or closed, since the structure was relaxed without one, which can move the bonds that set it.", "The undoped crystal's own electrons and holes change the coefficient by 10 μV/K or more up to 10¹⁸ per cm³ at 600 K and up to 10¹⁹ at 900 K, and the second set's often at heavier doping and lower temperature too. Those values hang on the gap, and on giving electrons and holes the same relaxation time.", "The undoped values hang on the gap, and the coefficient above all on the assumption that electrons and holes have the same relaxation time. At 600 K the two sets disagree even in its sign, so the bands alone don't settle it. At 300 K they hold only for a perfect crystal, since a real one's defects can outnumber so few carriers.", "A null Seebeck coefficient at one doping is where the Fermi level would lie over 0.5 eV beyond the gap, which wasn't calculated.", "The highest power factor is sought among the dopings of 10¹⁷ to 10²¹ per cm³ that give the coefficient the carriers' own sign, and leave the Fermi level within 0.5 eV of the gap. At 300, 600 and 900 K its coefficient is under 100 μV/K in size, so the carriers' own conduction of heat would leave a poor thermoelectric.", "The remaining notes are on the crystal's structure and ground state.", "The ground state's bands, in r²SCAN, touch or overlap only slightly, and that functional can close a real gap."]}, "run_times": {"this_property": ["r²SCAN+SOC single point with band energies, 6 runs (6 atoms, 486 k-points): from 9 s (bands at 12 k-points) to 19 s (bands at 30 k-points) on 16 vCPUs, summing to 78 s.", "Gaussian-process model of a hybrid's correction to the bands, 5 runs: 1 to 2 s each on 4 vCPUs, summing to 6 s.", "HSE06+SOC single point with band energies, 4 runs (6 atoms, 48 k-points, light settings): from 56 s (bands at 12 k-points) to 2.8 min (bands at 18 k-points) on 16 vCPUs, summing to 6.2 min.", "BoltzTraP2, band interpolation and Boltzmann transport (6 atoms, 6 bands, 68 irreducible k-points): 11 s on 4 vCPUs (AMD EPYC).", "BoltzTraP2, band interpolation and search for valleys (6 atoms, 6 bands, 68 irreducible k-points): 7 s on 4 vCPUs (AMD EPYC).", "Together these used 2.0 vCPU-hours."]}}